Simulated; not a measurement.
{"film": "amorphous Ga₂O₃", "defect": "one added H", "method": "Plane-wave PAW DFT in VASP 6.6.1, with the potentials In_d, Ga_d_GW, Zn, O and H, at 450 eV, in a periodic amorphous cell of about 72 metal atoms, made self-consistent at the one k-point (¼, ¼, ¼). Each run begins with a rough one in PBEsol, which in a charged cell gives a BRMIX warning, as it starts from neutral atoms. Every run is a single point at a structure that r²SCAN relaxed in our DFT code, in a cell that a learned potential had quenched. A defect's structure is a minimum from a search about one site. It needn't be the lowest there, nor its charge the stable one. The cell has one defect for about 100 O, and a uniform background cancels any charge. Its O are matched to the perfect film's by the least movement, which also names any vacant site, and a distance from the defect is from the nearest of that site and its H. r²SCAN and LAK are meta-GGAs, and HSE06 is a screened hybrid. A shift is a core electron's binding energy, as XPS sees it, less its element's mean in the perfect cell. An initial-state shift has no hole, and is that of the depth of r²SCAN's 1s level, for the metals too. A shift with the hole comes from the cost in total energy of taking an electron from one atom's O 1s, In 3d, Ga 2p or Zn 2p shell and out of the cell, while the valence electrons relax, without spin, and the atoms and the other core electrons are held. That cost less the 1s level's depth is set against its mean over eight O, or two atoms of that metal, drawn at random from the perfect cell, and the difference is added to the initial-state shift. A defect's cell is aligned with the perfect one on the levels of the half of the atoms that lie furthest from the defect. The atoms described are any hydroxyl's O, the nearest metal to any H on metal and, where electrons are trapped, the nearby metal or pair of metals whose spheres gain most s electrons in r²SCAN. Beside an H, those must also match the metals that hold the electrons in our DFT code. If that leaves no O or no metal, the most changed one is added, which is that within 4 Å whose 1s level the defect moves most, up or down. In, Ga and Zn count as bonded to O within 2.65, 2.35 and 2.5 Å, and to H within 2.45, 2.2 and 2.25, and H to O within 1.3.", "film's_making": "The film is modelled by 8 cubic, periodic and stoichiometric cells of 180 atoms, with no surface and no hydrogen of their own. A learned potential cooled each from a melt, at 10 K/ps from 1,900 to 700 K, at no pressure. r²SCAN relaxed the cells to zero pressure, though a cube keeps a shear stress of about 1 GPa, and aged them: it put a vacancy (neutral, and +2) or a proton at each O, or a hydride beside each metal atom, relaxed, undid that and relaxed again, and kept any form that was over 0.04 eV lower with no O–O or metal–metal bond. A wider search can still find lower ones. A sputtered or ALD film isn't made so, and its structure may differ.", "known_errors": "An initial-state shift can have the wrong sign beside a defect: in our first 450 or so defects, r²SCAN's hole added 0.4 to 1.0 eV at a hydroxyl, and took 0.3 to 1.0 eV from a metal with trapped electrons, 0.2 ± 0.1 from a hydride's metal and 0.1 ± 0.2 from an O beside a vacancy. Beside a charged defect that was alone, with no free carriers, the shifts would be roughly 0.2 eV higher for each positive charge and lower for each negative one, which can be 100% of them, and that isn't added. The few drawn atoms leave the zero of the shifts with a hole unsure by about 0.04 eV, or 8% of a shift of 0.5 eV. In five defects' cells, a cutoff of 600 eV or four k-points moved r²SCAN's shifts by at most 0.01 eV, or 2% of their mean size. Between gases, such shifts were within about 5% of those of PySCF with all electrons, though each metal had only two or three gases. No larger cell was tried, and no second code has repeated a film.", "lab_check": "Against hydroxyls' measured O 1s shifts in eight crystalline hydroxides and oxyhydroxides, r²SCAN's were 14% (0.16 eV) off on average, mostly too small, which passes our bar of 25%. LAK's and HSE06's were 12% off. In amorphous InGaZnO₄, ZnGa₂O₄ and ZnAl₂O₄, seven separations of O 1s from a metal's line, less the same in that metal's own oxide, were 92% (0.23 eV) off in r²SCAN, which misses that bar, though the sources themselves scatter by 0.1 to 0.3 eV. The shifts of metal–metal bonds in GaSe and InSe had the right sign and were 33% too small, but are too few for a test. No shift at a vacancy or a hydride was checked.", "series": "XPS shifts: added H atoms in amorphous Ga₂O₃", "cell": {"name": "cell 3, site 148", "atoms_with_no_defect": "Ga72 O108", "side_Å": 12.74, "film's_density_g/cm³": 5.26}, "charge": "+1", "hydrogen_is": "a hydroxyl", "atoms_within_4_Å_of_the_defect_or_described_below,_by_their_numbers_in_this_cell,_xyz_in_Å": "H 180: 0.00 0.00 0.00; O 139: -0.79 -0.53 -0.27; O 125: 1.26 1.32 0.60; Ga 59: -1.20 -1.77 1.08; Ga 56: -2.25 0.67 -0.87; O 114: -1.70 1.99 0.34; O 118: -0.17 -1.10 2.44; Ga 45: 0.08 2.67 0.30; O 148: 0.01 2.37 -1.72; O 77: 0.86 -0.52 -2.81; Ga 63: 1.52 -0.53 2.64; O 142: -1.78 0.31 -2.68; Ga 4: 1.04 1.28 -2.83; Ga 8: -0.92 -1.38 -2.97; O 111: 2.57 -1.70 1.61; O 135: -0.05 -2.79 -2.15; O 160: 3.54 0.20 -0.38; O 127: -3.47 -0.72 -0.43; Ga 10: 2.90 1.95 1.13; O 137: -1.55 -3.32 0.26; Ga 62: 3.41 -1.55 -0.04; Ga 68: 1.78 -2.16 -2.49; O 134: -1.33 1.24 3.32; O 171: 2.37 -2.83 -0.88; O 163: 1.64 1.27 3.20; O 76: -2.62 -1.69 2.29; Ga 52: -2.45 2.31 2.13", "about_this_form": ["The film doesn't go back once this defect is undone, so its changes include a lasting rearrangement."], "atoms": [{"line": "O 1s of atom 139", "is": "a hydroxyl's O", "neighbours_(and_how_many_O_each_metal_has)": "Ga at 1.88 Å (4 O), Ga at 1.99 Å (5 O); H at 0.983 Å", "from_the_defect_Å": 0.98, "in_the_perfect_film": "Ga at 1.82 Å (4 O), Ga at 1.90 Å (5 O), Ga at 1.97 Å (5 O)", "moved_from_there_Å": 0.83, "initial-state_shift_in_r²SCAN_eV": 0.69, "of_which_the_change_from_the_perfect_film_eV": 0.95, "shift_with_the_hole_eV": {"r²SCAN": 1.25, "LAK": 1.37, "HSE06": 1.26}}, {"line": "Ga 2p of atom 45", "is": "the most changed metal within 4 Å", "neighbours": "O at 1.82, 1.89, 1.90, 2.04 and 2.16 Å; nearest metal Ga at 3.03 Å", "from_the_defect_Å": 2.69, "in_the_perfect_film": "O at 1.87, 1.91, 1.91, 1.99 and 2.14 Å; nearest metal Ga at 3.03 Å", "moved_from_there_Å": 0.06, "initial-state_shift_in_r²SCAN_eV": -0.11, "of_which_the_change_from_the_perfect_film_eV": -0.37, "shift_with_the_hole_eV": {"r²SCAN": -0.16, "LAK": -0.13, "HSE06": -0.16}}], "other_atoms_within_4_Å": {"columns": "the atom (and its neighbours), its distance from the defect in Å, its initial-state shift in r²SCAN, and the change in that from the perfect film, in eV", "rows": ["O 125 (Ga2, was Ga3) 1.92 -0.74 -1.08", "Ga 59 (4 O) 2.39 0.06 0.23", "Ga 56 (5 O) 2.51 0.29 0.21", "O 114 (Ga3) 2.63 -0.01 -0.02", "O 118 (Ga3) 2.68 -0.24 -0.11", "O 148 (Ga3) 2.93 0.37 0.01", "O 77 (Ga3) 2.99 0.10 -0.01", "Ga 63 (4 O) 3.09 0.09 -0.08", "O 142 (Ga3) 3.23 0.58 0.54", "Ga 4 (4 O) 3.28 0.09 -0.01", "Ga 8 (5 O) 3.40 0.04 0.23", "O 111 (Ga3) 3.47 0.31 -0.01", "O 135 (Ga3) 3.52 -0.63 -0.04", "O 160 (Ga2) 3.56 -0.31 0.21", "O 127 (Ga3, was Ga4) 3.57 0.47 0.28", "Ga 10 (4 O) 3.67 -0.10 -0.34", "O 137 (Ga3) 3.67 -0.09 -0.31", "Ga 62 (4 O) 3.74 -0.06 0.04", "Ga 68 (5 O) 3.75 -0.55 -0.08", "O 134 (Ga3) 3.79 -0.62 0.01", "O 171 (Ga3) 3.80 -0.38 -0.01", "O 163 (Ga3) 3.81 -0.02 -0.05", "O 76 (Ga3) 3.87 0.01 0.04", "Ga 52 (6 O) 3.98 -0.22 0.00"]}, "initial-state_shifts_in_r²SCAN_of_the_cell's_107_O_other_than_a_hydroxyl's": {"mean_change_from_the_perfect_film_of_the_15_within_4_Å_eV": -0.04, "greatest_eV": {"here": 1.12, "at_the_same_sites_in_the_perfect_film": 0.91}, "number_over_+0.8_eV": {"here": 2, "at_the_same_sites_in_the_perfect_film": 1}}, "rough_addition_to_the_shifts_beside_the_defect_if_it_were_alone,_with_no_background_or_free_carriers,_as_a_point_charge_in_the_film's_calculated_static_permittivity_eV": 0.24, "mean_seconds_for_one_hole_on_16_vCPUs,_with_the_last_two_starting_from_r²SCAN's_orbitals": {"the start in PBEsol": 184, "r²SCAN": 226, "LAK": 239, "HSE06": 1887}, "run_times": ["r²SCAN ground state, with core levels and field gradients, in VASP, 2 runs (180 to 181 atoms): 475 to 698 s each on 16 vCPUs (AMD EPYC, Intel Xeon).", "single points with a core hole in r²SCAN, then LAK, then HSE06, in VASP, 2 runs (181 atoms): 2,518 to 2,556 s each on 16 vCPUs (AMD EPYC).", "LAK ground state, with core levels and field gradients, in VASP (181 atoms): 609 s on 16 vCPUs (Intel Xeon).", "HSE06 ground state, with core levels and field gradients, in VASP (181 atoms): 3,746 s on 16 vCPUs (AMD EPYC)."]}